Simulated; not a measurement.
{"series": "on β-Si₃N₄(0001) with 6.0 NH₂ and 6.0 NH per nm²: SiH₂L₂ binds at N–H and loses L as HL", "what_changes": "the ligand L", "about": "These values are gathered from the members' own records, and the series may have further members that aren't given here. A pair of members is compared in the methods that have both. The methods disagree on it if two put it in opposite orders, each by more than any stated margin, and it's otherwise too close to tell if one is within that margin. Signs are counted likewise. A percentage is null where the mean size is within the margin. Agreement between methods doesn't show that they're right.", "quantities": [{"quantity": "the barrier from the lowest earlier minimum on the surface to the saddle, in eV", "methods_and_checks": ["Plane-wave PAW DFT on slabs in the DFT code, with no zero-point terms. A learned potential proposed the structures, r²SCAN+rVV10 converged them, and any other method is a single point on those. This sort of step missed our check against measurements. Against 4 measured apparent activation energies, of silanes with silica's OH and of water with Al–CH₃, with zero-point terms added, r²SCAN+rVV10 was off by 0.27 eV on average (31% of their mean size), and too low in 2. On the same structures the error was 0.26 eV (30%) in HSE06-D3(BJ), 0.28 eV (33%) in rev-vdW-DF2, 0.48 eV (56%) in RPBE. Of 5 differences over 0.3 eV between those cases, r²SCAN+rVV10 had the right sign in 3, and was off by 0.45 eV (55%) on average. One reference was measured in supercritical CO₂, and one is our slope through two measured rates. No barrier of a metal precursor, or on a nitride, was checked. As a rough test of energies, one molecule's ligand exchanges in r²SCAN+rVV10 released this share of a whole cycle's measured heat, which includes the film's condensation: 72% for Al₂O₃. RPBE has no dispersion term, so can put a state that dispersion binds, as it does a large adsorbed molecule, far too high. The methods' agreement is therefore also counted without it. A value “on a cluster” is a hybrid's on the slab, corrected to the named method on a cluster that is cut from it, and so isn't independent of that hybrid's."], "members": [{"member": "Cl", "note": "Its own record lists a doubt. Its saddle is very loose, or another motion's.", "r²SCAN+rVV10": 0.35, "CCSD(T) on a cluster": 0.37, "HSE06-D3(BJ)": 0.36, "rev-vdW-DF2": 0.32, "RPBE": 0.64, "ωB97M-V": 0.39}, {"member": "I", "r²SCAN+rVV10": 0.19, "CCSD(T) on a cluster": 0.23, "HSE06-D3(BJ)": 0.23, "rev-vdW-DF2": 0.18, "RPBE": 0.1, "ωB97M-V": 0.24}, {"member": "NEt₂", "r²SCAN+rVV10": 1.25, "CCSD(T) on a cluster": 1.4, "HSE06-D3(BJ)": 1.22, "rev-vdW-DF2": 1.21, "RPBE": 1.68, "ωB97M-V": 1.45}, {"member": "NHtBu", "r²SCAN+rVV10": 1.44, "CCSD(T) on a cluster": 1.6, "HSE06-D3(BJ)": 1.41, "rev-vdW-DF2": 1.4, "RPBE": 1.76, "ωB97M-V": 1.63}], "agreement": {"margin": 0.03, "all methods but CCSD(T) on a cluster and RPBE": {"on_each_member's_sign": {"agree": 4, "disagree": 0}, "on_each_pair's_order": {"agree": 6, "disagree": 0}}, "all methods": {"on_each_member's_sign": {"agree": 4, "disagree": 0}, "on_each_pair's_order": {"agree": 6, "disagree": 0}}, "HSE06-D3(BJ) against r²SCAN+rVV10": {"on_each_member's_sign": {"agree": 4, "disagree": 0}, "on_each_pair's_order": {"agree": 6, "disagree": 0}, "mean_difference": -0.0025, "mean_absolute_difference_as_percent_of_the_mean_size": 3.4, "mean_absolute_difference_in_changes_between_members_as_percent_of_their_mean_size": 5.4}, "rev-vdW-DF2 against r²SCAN+rVV10": {"on_each_member's_sign": {"agree": 4, "disagree": 0}, "on_each_pair's_order": {"agree": 6, "disagree": 0}, "mean_difference": -0.03, "mean_absolute_difference_as_percent_of_the_mean_size": 3.7, "mean_absolute_difference_in_changes_between_members_as_percent_of_their_mean_size": 2.2}, "ωB97M-V against r²SCAN+rVV10": {"on_each_member's_sign": {"agree": 4, "disagree": 0}, "on_each_pair's_order": {"agree": 6, "disagree": 0}, "mean_difference": 0.12, "mean_absolute_difference_as_percent_of_the_mean_size": 14.9, "mean_absolute_difference_in_changes_between_members_as_percent_of_their_mean_size": 13.3}, "CCSD(T) on a cluster against r²SCAN+rVV10": {"on_each_member's_sign": {"agree": 4, "disagree": 0}, "on_each_pair's_order": {"agree": 6, "disagree": 0}, "mean_difference": 0.0925, "mean_absolute_difference_as_percent_of_the_mean_size": 11.5, "mean_absolute_difference_in_changes_between_members_as_percent_of_their_mean_size": 11.4}, "RPBE against r²SCAN+rVV10": {"on_each_member's_sign": {"agree": 4, "disagree": 0}, "on_each_pair's_order": {"agree": 6, "disagree": 0}, "mean_difference": 0.238, "mean_absolute_difference_as_percent_of_the_mean_size": 35.0, "mean_absolute_difference_in_changes_between_members_as_percent_of_their_mean_size": 34.2}}}, {"quantity": "the largest rise on the whole way from the reactants to the products, any desorption included, in eV", "methods_and_checks": ["Plane-wave PAW DFT on slabs in the DFT code, with no zero-point terms. A learned potential proposed the structures, r²SCAN+rVV10 converged them, and any other method is a single point on those. This sort of step missed our check against measurements. Against 4 measured apparent activation energies, of silanes with silica's OH and of water with Al–CH₃, with zero-point terms added, r²SCAN+rVV10 was off by 0.27 eV on average (31% of their mean size), and too low in 2. On the same structures the error was 0.26 eV (30%) in HSE06-D3(BJ), 0.28 eV (33%) in rev-vdW-DF2, 0.48 eV (56%) in RPBE. Of 5 differences over 0.3 eV between those cases, r²SCAN+rVV10 had the right sign in 3, and was off by 0.45 eV (55%) on average. One reference was measured in supercritical CO₂, and one is our slope through two measured rates. No barrier of a metal precursor, or on a nitride, was checked. As a rough test of energies, one molecule's ligand exchanges in r²SCAN+rVV10 released this share of a whole cycle's measured heat, which includes the film's condensation: 72% for Al₂O₃. RPBE has no dispersion term, so can put a state that dispersion binds, as it does a large adsorbed molecule, far too high. The methods' agreement is therefore also counted without it. A value “on a cluster” is a hybrid's on the slab, corrected to the named method on a cluster that is cut from it, and so isn't independent of that hybrid's."], "members": [{"member": "Cl", "note": "Its own record lists a doubt.", "r²SCAN+rVV10": 0.72, "CCSD(T) on a cluster": 0.56, "HSE06-D3(BJ)": 0.72, "rev-vdW-DF2": 0.59, "RPBE": 0.86, "ωB97M-V": 0.63}, {"member": "I", "r²SCAN+rVV10": 0.86, "CCSD(T) on a cluster": 0.74, "HSE06-D3(BJ)": 1.01, "rev-vdW-DF2": 0.69, "RPBE": 0.59, "ωB97M-V": 0.84}, {"member": "NEt₂", "r²SCAN+rVV10": 1.25, "CCSD(T) on a cluster": 1.4, "HSE06-D3(BJ)": 1.22, "rev-vdW-DF2": 1.21, "RPBE": 2.04, "ωB97M-V": 1.45}, {"member": "NHtBu", "r²SCAN+rVV10": 1.44, "CCSD(T) on a cluster": 1.6, "HSE06-D3(BJ)": 1.41, "rev-vdW-DF2": 1.4, "RPBE": 2.08, "ωB97M-V": 1.63}], "agreement": {"margin": 0.03, "all methods but CCSD(T) on a cluster and RPBE": {"on_each_member's_sign": {"agree": 4, "disagree": 0}, "on_each_pair's_order": {"agree": 6, "disagree": 0}}, "all methods": {"on_each_member's_sign": {"agree": 4, "disagree": 0}, "on_each_pair's_order": {"agree": 5, "disagree": 1}}, "HSE06-D3(BJ) against r²SCAN+rVV10": {"on_each_member's_sign": {"agree": 4, "disagree": 0}, "on_each_pair's_order": {"agree": 6, "disagree": 0}, "mean_difference": 0.0225, "mean_absolute_difference_as_percent_of_the_mean_size": 4.9, "mean_absolute_difference_in_changes_between_members_as_percent_of_their_mean_size": 22.4}, "rev-vdW-DF2 against r²SCAN+rVV10": {"on_each_member's_sign": {"agree": 4, "disagree": 0}, "on_each_pair's_order": {"agree": 6, "disagree": 0}, "mean_difference": -0.095, "mean_absolute_difference_as_percent_of_the_mean_size": 8.9, "mean_absolute_difference_in_changes_between_members_as_percent_of_their_mean_size": 18.8}, "ωB97M-V against r²SCAN+rVV10": {"on_each_member's_sign": {"agree": 4, "disagree": 0}, "on_each_pair's_order": {"agree": 6, "disagree": 0}, "mean_difference": 0.07, "mean_absolute_difference_as_percent_of_the_mean_size": 11.7, "mean_absolute_difference_in_changes_between_members_as_percent_of_their_mean_size": 42.4}, "CCSD(T) on a cluster against r²SCAN+rVV10": {"on_each_member's_sign": {"agree": 4, "disagree": 0}, "on_each_pair's_order": {"agree": 6, "disagree": 0}, "mean_difference": 0.0075, "mean_absolute_difference_as_percent_of_the_mean_size": 13.8, "mean_absolute_difference_in_changes_between_members_as_percent_of_their_mean_size": 48.2}, "RPBE against r²SCAN+rVV10": {"on_each_member's_sign": {"agree": 4, "disagree": 0}, "on_each_pair's_order": {"agree": 5, "disagree": 1}, "mean_difference": 0.325, "mean_absolute_difference_as_percent_of_the_mean_size": 43.1, "mean_absolute_difference_in_changes_between_members_as_percent_of_their_mean_size": 144.3}}}, {"quantity": "the saddle's energy from the gas, in eV", "methods_and_checks": ["Plane-wave PAW DFT on slabs in the DFT code, with no zero-point terms. A learned potential proposed the structures, r²SCAN+rVV10 converged them, and any other method is a single point on those. This sort of step missed our check against measurements. Against 4 measured apparent activation energies, of silanes with silica's OH and of water with Al–CH₃, with zero-point terms added, r²SCAN+rVV10 was off by 0.27 eV on average (31% of their mean size), and too low in 2. On the same structures the error was 0.26 eV (30%) in HSE06-D3(BJ), 0.28 eV (33%) in rev-vdW-DF2, 0.48 eV (56%) in RPBE. Of 5 differences over 0.3 eV between those cases, r²SCAN+rVV10 had the right sign in 3, and was off by 0.45 eV (55%) on average. One reference was measured in supercritical CO₂, and one is our slope through two measured rates. No barrier of a metal precursor, or on a nitride, was checked. As a rough test of energies, one molecule's ligand exchanges in r²SCAN+rVV10 released this share of a whole cycle's measured heat, which includes the film's condensation: 72% for Al₂O₃. RPBE has no dispersion term, so can put a state that dispersion binds, as it does a large adsorbed molecule, far too high. The methods' agreement is therefore also counted without it. A value “on a cluster” is a hybrid's on the slab, corrected to the named method on a cluster that is cut from it, and so isn't independent of that hybrid's."], "members": [{"member": "Cl", "note": "Its own record lists a doubt. Its saddle is very loose, or another motion's.", "r²SCAN+rVV10": -0.2, "CCSD(T) on a cluster": -0.12, "HSE06-D3(BJ)": -0.33, "rev-vdW-DF2": -0.14, "RPBE": 0.86, "ωB97M-V": -0.15}, {"member": "I", "r²SCAN+rVV10": -0.46, "CCSD(T) on a cluster": -0.42, "HSE06-D3(BJ)": -0.67, "rev-vdW-DF2": -0.36, "RPBE": 0.59, "ωB97M-V": -0.45}, {"member": "NEt₂", "r²SCAN+rVV10": 0.52, "CCSD(T) on a cluster": 0.6, "HSE06-D3(BJ)": 0.44, "rev-vdW-DF2": 0.58, "RPBE": 2.04, "ωB97M-V": 0.65}, {"member": "NHtBu", "r²SCAN+rVV10": 0.75, "CCSD(T) on a cluster": 0.86, "HSE06-D3(BJ)": 0.66, "rev-vdW-DF2": 0.81, "RPBE": 2.08, "ωB97M-V": 0.88}], "agreement": {"margin": 0.03, "all methods but CCSD(T) on a cluster and RPBE": {"on_each_member's_sign": {"agree": 4, "disagree": 0}, "on_each_pair's_order": {"agree": 6, "disagree": 0}}, "all methods": {"on_each_member's_sign": {"agree": 2, "disagree": 2}, "on_each_pair's_order": {"agree": 6, "disagree": 0}}, "HSE06-D3(BJ) against r²SCAN+rVV10": {"on_each_member's_sign": {"agree": 4, "disagree": 0}, "on_each_pair's_order": {"agree": 6, "disagree": 0}, "mean_difference": -0.128, "mean_absolute_difference_as_percent_of_the_mean_size": 26.4, "mean_absolute_difference_in_changes_between_members_as_percent_of_their_mean_size": 9.9}, "rev-vdW-DF2 against r²SCAN+rVV10": {"on_each_member's_sign": {"agree": 4, "disagree": 0}, "on_each_pair's_order": {"agree": 6, "disagree": 0}, "mean_difference": 0.07, "mean_absolute_difference_as_percent_of_the_mean_size": 14.5, "mean_absolute_difference_in_changes_between_members_as_percent_of_their_mean_size": 2.8}, "ωB97M-V against r²SCAN+rVV10": {"on_each_member's_sign": {"agree": 4, "disagree": 0}, "on_each_pair's_order": {"agree": 6, "disagree": 0}, "mean_difference": 0.08, "mean_absolute_difference_as_percent_of_the_mean_size": 16.6, "mean_absolute_difference_in_changes_between_members_as_percent_of_their_mean_size": 10.1}, "CCSD(T) on a cluster against r²SCAN+rVV10": {"on_each_member's_sign": {"agree": 4, "disagree": 0}, "on_each_pair's_order": {"agree": 6, "disagree": 0}, "mean_difference": 0.0775, "mean_absolute_difference_as_percent_of_the_mean_size": 16.1, "mean_absolute_difference_in_changes_between_members_as_percent_of_their_mean_size": 4.8}, "RPBE against r²SCAN+rVV10": {"on_each_member's_sign": {"agree": 2, "disagree": 2}, "on_each_pair's_order": {"agree": 6, "disagree": 0}, "mean_difference": 1.24, "mean_absolute_difference_as_percent_of_the_mean_size": 257.0, "mean_absolute_difference_in_changes_between_members_as_percent_of_their_mean_size": 38.6}}}, {"quantity": "the adsorption energy, in eV", "methods_and_checks": ["Plane-wave PAW DFT on slabs in the DFT code, with no zero-point terms. A learned potential proposed the structures, r²SCAN+rVV10 converged them, and any other method is a single point on those. This sort of step missed our check against measurements. Against 4 measured apparent activation energies, of silanes with silica's OH and of water with Al–CH₃, with zero-point terms added, r²SCAN+rVV10 was off by 0.27 eV on average (31% of their mean size), and too low in 2. On the same structures the error was 0.26 eV (30%) in HSE06-D3(BJ), 0.28 eV (33%) in rev-vdW-DF2, 0.48 eV (56%) in RPBE. Of 5 differences over 0.3 eV between those cases, r²SCAN+rVV10 had the right sign in 3, and was off by 0.45 eV (55%) on average. One reference was measured in supercritical CO₂, and one is our slope through two measured rates. No barrier of a metal precursor, or on a nitride, was checked. As a rough test of energies, one molecule's ligand exchanges in r²SCAN+rVV10 released this share of a whole cycle's measured heat, which includes the film's condensation: 72% for Al₂O₃. RPBE has no dispersion term, so can put a state that dispersion binds, as it does a large adsorbed molecule, far too high. The methods' agreement is therefore also counted without it. A value “on a cluster” is a hybrid's on the slab, corrected to the named method on a cluster that is cut from it, and so isn't independent of that hybrid's."], "members": [{"member": "Cl", "note": "Its own record lists a doubt.", "r²SCAN+rVV10": -0.55, "CCSD(T) on a cluster": -0.49, "HSE06-D3(BJ)": -0.72, "rev-vdW-DF2": -0.46, "RPBE": 0.47, "ωB97M-V": -0.54}, {"member": "I", "r²SCAN+rVV10": -0.64, "CCSD(T) on a cluster": -0.65, "HSE06-D3(BJ)": -0.9, "rev-vdW-DF2": -0.53, "RPBE": 0.53, "ωB97M-V": -0.69}, {"member": "NEt₂", "r²SCAN+rVV10": -0.74, "CCSD(T) on a cluster": -0.8, "HSE06-D3(BJ)": -0.78, "rev-vdW-DF2": -0.62, "RPBE": 0.48, "ωB97M-V": -0.8}, {"member": "NHtBu", "r²SCAN+rVV10": -0.69, "CCSD(T) on a cluster": -0.74, "HSE06-D3(BJ)": -0.76, "rev-vdW-DF2": -0.59, "RPBE": 0.33, "ωB97M-V": -0.74}], "agreement": {"margin": 0.03, "all methods but CCSD(T) on a cluster and RPBE": {"on_each_member's_sign": {"agree": 4, "disagree": 0}, "on_each_pair's_order": {"agree": 3, "disagree": 2, "too_close_to_tell": 1}}, "all methods": {"on_each_member's_sign": {"agree": 0, "disagree": 4}, "on_each_pair's_order": {"agree": 1, "disagree": 4, "too_close_to_tell": 1}}, "HSE06-D3(BJ) against r²SCAN+rVV10": {"on_each_member's_sign": {"agree": 4, "disagree": 0}, "on_each_pair's_order": {"agree": 3, "disagree": 2, "too_close_to_tell": 1}, "mean_difference": -0.135, "mean_absolute_difference_as_percent_of_the_mean_size": 20.6, "mean_absolute_difference_in_changes_between_members_as_percent_of_their_mean_size": 122.6}, "rev-vdW-DF2 against r²SCAN+rVV10": {"on_each_member's_sign": {"agree": 4, "disagree": 0}, "on_each_pair's_order": {"agree": 5, "disagree": 0, "too_close_to_tell": 1}, "mean_difference": 0.105, "mean_absolute_difference_as_percent_of_the_mean_size": 16.0, "mean_absolute_difference_in_changes_between_members_as_percent_of_their_mean_size": 16.1}, "ωB97M-V against r²SCAN+rVV10": {"on_each_member's_sign": {"agree": 4, "disagree": 0}, "on_each_pair's_order": {"agree": 6, "disagree": 0}, "mean_difference": -0.0375, "mean_absolute_difference_as_percent_of_the_mean_size": 6.5, "mean_absolute_difference_in_changes_between_members_as_percent_of_their_mean_size": 33.9}, "CCSD(T) on a cluster against r²SCAN+rVV10": {"on_each_member's_sign": {"agree": 4, "disagree": 0}, "on_each_pair's_order": {"agree": 6, "disagree": 0}, "mean_difference": -0.015, "mean_absolute_difference_as_percent_of_the_mean_size": 6.9, "mean_absolute_difference_in_changes_between_members_as_percent_of_their_mean_size": 64.5}, "RPBE against r²SCAN+rVV10": {"on_each_member's_sign": {"agree": 0, "disagree": 4}, "on_each_pair's_order": {"agree": 3, "disagree": 2, "too_close_to_tell": 1}, "mean_difference": 1.11, "mean_absolute_difference_as_percent_of_the_mean_size": 169.1, "mean_absolute_difference_in_changes_between_members_as_percent_of_their_mean_size": 121.0}}}, {"quantity": "the reaction energy, in eV", "methods_and_checks": ["Plane-wave PAW DFT on slabs in the DFT code, with no zero-point terms. A learned potential proposed the structures, r²SCAN+rVV10 converged them, and any other method is a single point on those. This sort of step missed our check against measurements. Against 4 measured apparent activation energies, of silanes with silica's OH and of water with Al–CH₃, with zero-point terms added, r²SCAN+rVV10 was off by 0.27 eV on average (31% of their mean size), and too low in 2. On the same structures the error was 0.26 eV (30%) in HSE06-D3(BJ), 0.28 eV (33%) in rev-vdW-DF2, 0.48 eV (56%) in RPBE. Of 5 differences over 0.3 eV between those cases, r²SCAN+rVV10 had the right sign in 3, and was off by 0.45 eV (55%) on average. One reference was measured in supercritical CO₂, and one is our slope through two measured rates. No barrier of a metal precursor, or on a nitride, was checked. As a rough test of energies, one molecule's ligand exchanges in r²SCAN+rVV10 released this share of a whole cycle's measured heat, which includes the film's condensation: 72% for Al₂O₃. RPBE has no dispersion term, so can put a state that dispersion binds, as it does a large adsorbed molecule, far too high. The methods' agreement is therefore also counted without it. A value “on a cluster” is a hybrid's on the slab, corrected to the named method on a cluster that is cut from it, and so isn't independent of that hybrid's."], "members": [{"member": "Cl", "note": "Its own record lists a doubt.", "r²SCAN+rVV10": -0.03, "HSE06-D3(BJ)": -0.16, "rev-vdW-DF2": -0.04, "RPBE": 0.36, "ωB97M-V": -0.08}, {"member": "I", "r²SCAN+rVV10": -0.16, "CCSD(T) on a cluster": -0.26, "HSE06-D3(BJ)": -0.28, "rev-vdW-DF2": -0.15, "RPBE": 0.34, "ωB97M-V": -0.23}, {"member": "NEt₂", "r²SCAN+rVV10": -0.53, "HSE06-D3(BJ)": -0.62, "rev-vdW-DF2": -0.43, "RPBE": 0.02, "ωB97M-V": -0.56}, {"member": "NHtBu", "r²SCAN+rVV10": -0.44, "CCSD(T) on a cluster": -0.49, "HSE06-D3(BJ)": -0.55, "rev-vdW-DF2": -0.4, "RPBE": -0.06, "ωB97M-V": -0.46}], "agreement": {"margin": 0.03, "all methods but RPBE and CCSD(T) on a cluster": {"on_each_member's_sign": {"agree": 3, "disagree": 0, "too_close_to_tell": 1}, "on_each_pair's_order": {"agree": 5, "disagree": 0, "too_close_to_tell": 1}}, "all methods": {"on_each_member's_sign": {"agree": 1, "disagree": 2, "too_close_to_tell": 1}, "on_each_pair's_order": {"agree": 4, "disagree": 1, "too_close_to_tell": 1}}, "HSE06-D3(BJ) against r²SCAN+rVV10": {"on_each_member's_sign": {"agree": 3, "disagree": 0, "too_close_to_tell": 1}, "on_each_pair's_order": {"agree": 6, "disagree": 0}, "mean_difference": -0.113, "mean_absolute_difference_as_percent_of_the_mean_size": 38.8, "mean_absolute_difference_in_changes_between_members_as_percent_of_their_mean_size": 7.3}, "rev-vdW-DF2 against r²SCAN+rVV10": {"on_each_member's_sign": {"agree": 3, "disagree": 0, "too_close_to_tell": 1}, "on_each_pair's_order": {"agree": 5, "disagree": 0, "too_close_to_tell": 1}, "mean_difference": 0.035, "mean_absolute_difference_as_percent_of_the_mean_size": 13.8, "mean_absolute_difference_in_changes_between_members_as_percent_of_their_mean_size": 20.2}, "ωB97M-V against r²SCAN+rVV10": {"on_each_member's_sign": {"agree": 3, "disagree": 0, "too_close_to_tell": 1}, "on_each_pair's_order": {"agree": 6, "disagree": 0}, "mean_difference": -0.0425, "mean_absolute_difference_as_percent_of_the_mean_size": 14.7, "mean_absolute_difference_in_changes_between_members_as_percent_of_their_mean_size": 9.6}, "RPBE against r²SCAN+rVV10": {"on_each_member's_sign": {"agree": 1, "disagree": 1, "too_close_to_tell": 2}, "on_each_pair's_order": {"agree": 4, "disagree": 1, "too_close_to_tell": 1}, "mean_difference": 0.455, "mean_absolute_difference_as_percent_of_the_mean_size": 156.9, "mean_absolute_difference_in_changes_between_members_as_percent_of_their_mean_size": 34.8}, "CCSD(T) on a cluster against r²SCAN+rVV10": {"on_each_member's_sign": {"agree": 2, "disagree": 0}, "on_each_pair's_order": {"agree": 1, "disagree": 0}, "mean_difference": -0.075, "mean_absolute_difference_as_percent_of_the_mean_size": 25.0, "mean_absolute_difference_in_changes_between_members_as_percent_of_their_mean_size": 17.9}}}]}